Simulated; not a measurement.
{"formula": "Mg2ZrGa", "space_group": "P4/mmm", "property": "relaxed structure and formation energy", "method": {"name": "r²SCAN", "program": "dft", "known_error": "On alloys and other crystals with few anions or none in our tests, it missed measured formation enthalpies by 0.05 eV per atom and volumes by 1.5% on average. Its competing phases and elements may have used any of our builds. Put on one zero, their energies agreed within 0.13 meV per atom in nine of ten, but about one magnetic run in fifty ended in another state."}, "notes": ["A learned potential took the relaxation's first steps, and DFT finished it. No distortion of lower symmetry was looked for, except any that an order of spins or orbitals brings, so the crystal may be unstable against one.", "The hull is built from a list of measured and predicted phases of these elements, in the same method. Most of those were relaxed by a learned potential and then loosely by DFT, which in a few left the potential's cell as it was.", "In our tests the cohesive energies of 22 transition metals missed by 0.4 eV per atom on average, and a compound carries its elements' errors in proportion.", "The states at the Fermi level are averaged over about 0.1 eV.", "The formation energy is relative to hcp Mg, ω-Zr (lower in r²SCAN than its usual form) and α-Ga.", "Our list of phases has no other structure of this formula, so none was compared."], "values": {"formation_energy_eV_per_atom": -0.29, "energy_above_hull_meV_per_atom": 72, "cohesive_energy_eV_per_atom": 3.28, "band_gap_eV": 0.0, "states_at_fermi_level_per_eV_per_atom": 0.42, "unenhanced_sommerfeld_coefficient_mJ_per_K2_per_mol_of_atoms": 0.98, "density_g_per_cm3": 4.47, "volume_Å3_per_atom": 19.45, "magnetic_order": "none", "dimensions_of_bonding": 3, "is_polar": false, "nearest_neighbours_Å": {"Mg–Mg": 2.95, "Zr–Ga": 2.95}, "neighbours": {"Mg": "4 Mg at 2.95 Å, 4 Zr at 3.06 Å and 4 Ga at 3.06 Å [cuboctahedron]", "Zr": "4 Ga at 2.95 Å and 8 Mg at 3.06 Å [cuboctahedron]", "Ga": "4 Zr at 2.95 Å and 8 Mg at 3.06 Å [cuboctahedron]"}, "lowest_mixture_of_other_formulas": [{"formula": "ZrGa", "space_group": "I4_1/amd", "share_of_atoms": 0.5, "formation_energy_eV_per_atom": -0.724, "structure_is_from": "the Materials Project"}, {"formula": "Mg", "share_of_atoms": 0.5}], "energy_above_that_mixture_meV_per_atom": 72}, "structure": {"cell": {"a": 4.165, "c": 4.484}, "sites": [["Mg", "2e", 0, 0.5, 0.5], ["Zr", "1a", 0, 0, 0], ["Ga", "1c", 0.5, 0.5, 0]], "relaxed_in": "r²SCAN", "before_relaxation": {"source": "a calculated one from the Alexandria database", "space_group": "P4/mmm", "cell": {"a": 4.183, "c": 4.496}, "sites": [["Mg", "2e", 0, 0.5, 0.5], ["Zr", "1a", 0, 0, 0], ["Ga", "1c", 0.5, 0.5, 0]]}}, "notes_on_the_results": {"notes": ["No lower state came from starting with parallel or opposed spins."]}, "run_times": {"relaxation_and_ground_state": ["The learned potential PET-MAD, first guess at the structure, which DFT may not use (4 atoms): 12 s on 4 vCPUs (AMD EPYC).", "r²SCAN single point, 10 runs: from 4 s (4 atoms, 400 k-points, light settings) to 8 s (8 atoms, 216 k-points, spin-polarised, light settings) on 4 vCPUs (AMD EPYC), summing to 59 s.", "r²SCAN relaxation (4 atoms, 490 k-points, 5 steps): 9 s on 4 vCPUs (AMD EPYC).", "r²SCAN relaxation (4 atoms, 2,560 k-points, 4 steps): 8 s on 16 vCPUs (AMD EPYC).", "r²SCAN single point with band energies (4 atoms, 588 k-points, bands at 249 k-points): 8 s on 4 vCPUs (AMD EPYC).", "Together these used 8.0 vCPU-minutes."]}}